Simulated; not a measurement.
{"formula": "NiPtCuGa", "space_group": "Pmmm", "property": "relaxed structure and formation energy", "method": {"name": "r²SCAN", "program": "our DFT code", "known_error": "On alloys and other crystals with few anions or none in our tests, it missed measured formation enthalpies by 0.05 eV per atom and volumes by 1.5% on average. Its competing phases and elements may have used one too. Put on one zero, their energies agreed within 0.13 meV per atom in nine of ten, but about one magnetic run in fifty ended in another state."}, "notes": ["A learned potential took the relaxation's first steps, and DFT finished it. No distortion of lower symmetry was looked for, except any that an order of spins or orbitals brings, so the crystal may be unstable against one.", "The values with spin–orbit coupling rest on a further run, with no atom moved. All the others leave it out. In our tests on six compounds, our DFT code and VASP differed by 0.01 eV per atom on average in the coupling's effect on the formation energy.", "The hull is built from a list of measured and predicted phases of these elements, in the same method. Most of those were relaxed by a learned potential and then loosely by DFT, which in a few left the potential's cell as it was.", "In our tests the cohesive energies of 22 transition metals missed by 0.4 eV per atom on average, and a compound carries its elements' errors in proportion.", "The states at the Fermi level are averaged over about 0.1 eV.", "Our list of phases has no other structure of this formula, so none was compared."], "values": {"formation_energy_eV_per_atom": -0.392, "energy_above_hull_meV_per_atom": 0, "cohesive_energy_eV_per_atom": 4.66, "band_gap_eV": 0.0, "states_at_fermi_level_per_eV_per_atom": 0.28, "unenhanced_sommerfeld_coefficient_mJ_per_K2_per_mol_of_atoms": 0.67, "density_g_per_cm3": 12.63, "volume_Å3_per_atom": 12.73, "magnetic_order": "none", "formation_energy_with_spin_orbit_eV_per_atom": -0.381, "band_gap_with_spin_orbit_eV": 0.0, "states_at_fermi_level_with_spin_orbit_per_eV_per_atom": 0.29, "dimensions_of_bonding": 3, "is_polar": false, "nearest_neighbours_Å": {"Ni–Ga": 2.6, "Pt–Cu": 2.6}, "neighbours": {"Ni": "4 Ga at 2.60 Å, 4 Cu at 2.60 Å and 4 Pt at 2.67 Å [cuboctahedron]", "Pt": "4 Cu at 2.60 Å, 4 Ga at 2.60 Å and 4 Ni at 2.67 Å [cuboctahedron]", "Cu": "4 Pt at 2.60 Å, 4 Ni at 2.60 Å and 4 Ga at 2.67 Å [cuboctahedron]", "Ga": "4 Ni at 2.60 Å, 4 Pt at 2.60 Å and 4 Cu at 2.67 Å [cuboctahedron]"}, "shortest_distances_of_other_pairs_Å": {"Ni–Ni": 3.56, "Pt–Pt": 3.56, "Cu–Cu": 3.56, "Ga–Ga": 3.56}, "lowest_mixture_of_other_formulas": [{"formula": "Ni3Ga", "space_group": "Pm-3m", "share_of_atoms": 0.333, "formation_energy_eV_per_atom": -0.278, "structure_is_from": "the Materials Project"}, {"formula": "Pt2Cu5Ga", "space_group": "Pbam", "share_of_atoms": 0.333, "formation_energy_eV_per_atom": -0.285, "structure_is_from": "Alexandria"}, {"formula": "PtGa", "space_group": "P6_3/mmc", "share_of_atoms": 0.167, "formation_energy_eV_per_atom": -0.708, "structure_is_from": "Alexandria"}, {"formula": "Pt2CuGa", "space_group": "I4/mmm", "share_of_atoms": 0.167, "formation_energy_eV_per_atom": -0.521, "structure_is_from": "OQMD"}], "energy_above_that_mixture_meV_per_atom": 0}, "structure": {"cell": {"a": 3.561, "b": 3.777, "c": 3.785}, "sites": [["Ni", "1a", 0, 0, 0], ["Pt", "1g", 0, 0.5, 0.5], ["Cu", "1d", 0.5, 0, 0.5], ["Ga", "1f", 0.5, 0.5, 0]], "relaxed_in": "r²SCAN", "before_relaxation": {"source": "a calculated one from the Alexandria database", "space_group": "Pmmm", "cell": {"a": 3.606, "b": 3.818, "c": 3.828}, "sites": [["Ni", "1a", 0, 0, 0], ["Pt", "1g", 0, 0.5, 0.5], ["Cu", "1d", 0.5, 0, 0.5], ["Ga", "1f", 0.5, 0.5, 0]]}}, "notes_on_the_results": {"notes": ["The formation energy is relative to ferromagnetic fcc Ni, fcc Pt, fcc Cu and α-Ga.", "The relaxed crystal is itself among the listed phases, one from Alexandria.", "No lower state came from starting with parallel or opposed spins.", "Its electrons could fill whole bands, but these overlap the next by at least 0.85 eV."]}, "run_times": {"relaxation_and_ground_state": ["The learned potential PET-OMat, first guess at the structure, which DFT may not use (4 atoms): 7 s on 4 vCPUs (Intel Xeon).", "Our DFT code, r²SCAN single point, 11 runs: from 7 s (4 atoms, 640 k-points, light settings) to 24 s (8 atoms, 320 k-points, spin-polarised, light settings) on 4 vCPUs (AMD EPYC), summing to 2.6 min.", "Our DFT code, r²SCAN relaxation (4 atoms, 686 k-points, 5 steps): 12 s on 4 vCPUs (AMD EPYC).", "Our DFT code, r²SCAN relaxation (4 atoms, 4,056 k-points, 5 steps): 28 s on 16 vCPUs (AMD EPYC).", "Our DFT code, r²SCAN single point with band energies (4 atoms, 896 k-points, bands at 615 k-points): 27 s on 4 vCPUs (AMD EPYC).", "Our DFT code, r²SCAN single point with density of states (4 atoms, 2,662 k-points): 24 s on 4 vCPUs (AMD EPYC).", "Our DFT code, r²SCAN+SOC single point with density of states (4 atoms, 2,662 k-points): 34 s on 16 vCPUs (AMD EPYC).", "Together these used 32 vCPU-minutes."]}}